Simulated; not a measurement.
{"formula": "Ge3SCl4", "space_group": "Cc", "property": "effective masses", "method": {"name": "r²SCAN+rVV10 without spin–orbit coupling or phonons, as the bare bands' conductivity masses, averaged over each edge's carriers at 300 K", "program": "The DFT code and BoltzTraP2 26.3.1", "known_error": "We have no test on bands as narrow as its holes', whose masses depend strongly on the functional, and whose real carriers often hop as small polarons, while in our tests the electrons' masses of 12 semiconductors were 8% off HSE06's."}, "notes": ["A carrier's mass is the harmonic mean over directions.", "The distance to the next band is the least at one k-point, among the states within 0.1 eV of the edge.", "Coordinates of k are in the reciprocal axes of the conventional cell.", "The remaining notes are on the crystal's structure and ground state.", "The gap of a halide in r²SCAN+rVV10 is typically 25 to 35% too narrow, by our tests."], "structure": {"cell": {"a": 15.136, "b": 6.556, "c": 10.279, "beta": 124.18}, "sites": [["Ge", "4a", 0, 0.0614, 0], ["Ge", "4a", 0.0975, 0.4797, 0.6552], ["Ge", "4a", 0.2854, 0.0767, 0.9293], ["S", "4a", 0.4527, 0.2536, 0.0763], ["Cl", "4a", 0.0089, 0.2372, 0.2208], ["Cl", "4a", 0.1872, 0.3916, 0.9255], ["Cl", "4a", 0.232, 0.1768, 0.6756], ["Cl", "4a", 0.3349, 0.3028, 0.3206]], "relaxed_in": "r²SCAN+rVV10", "starting_structure": "a calculated one from the Alexandria database"}, "values": {"electron_mass_mₑ": 1.8, "electron_masses_by_direction_mₑ": {"along b": 1.5, "at 10° from the normal to the bc plane": 1.7, "at 10° from c": 2.5}, "electron_mass_within_layers_mₑ": 1.6, "electron_density_of_states_mass_mₑ": 2.6, "effective_density_of_conduction_states_at_300_K_per_cm3": 1.1e+20, "conduction_bottom_at": "near k = (1, 0.32, 0)", "distance_to_the_next_conduction_band_eV": 0.16, "hole_mass_mₑ": 4.7, "hole_masses_by_direction_mₑ": {"along b": 2.9, "at 2° from c": 4.3, "at 2° from the normal to the bc plane": 15}, "hole_mass_within_layers_mₑ": 4.8, "hole_density_of_states_mass_mₑ": 6.2, "effective_density_of_valence_states_at_300_K_per_cm3": 3.9e+20, "valence_top_at": "zone-boundary point k = (0.5, 0.5, 0)", "distance_to_the_next_valence_band_eV": 0.03}, "ground_state": {"method": "r²SCAN+rVV10", "program": "dft", "energy_above_hull_meV_per_atom": 83, "magnetic_order": "none"}, "run_times": {"this_property": ["r²SCAN+rVV10 single point with band energies, 5 runs (16 atoms, 24 k-points): from 8 s (bands at 43 k-points) to 90 s (bands at 320 k-points) on 16 vCPUs, summing to 5.2 min.", "r²SCAN+rVV10 single point with band energies, 2 runs (16 atoms, 24 k-points): 13 s (bands at 1 k-point) and 20 s (bands at 9 k-points) on 4 vCPUs (Intel Xeon).", "BoltzTraP2, band interpolation and Boltzmann transport (16 atoms, 7 bands, 553 irreducible k-points): 25 s on 4 vCPUs (Intel Xeon).", "Together these used 87 vCPU-minutes."]}}